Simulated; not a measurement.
{"formula": "CrTi3S8", "space_group": "R-3m", "property": "relaxed structure and formation energy", "method": {"name": "r²SCAN+rVV10", "program": "dft", "known_error": "On layered crystals in our tests, it missed measured formation enthalpies by 0.08 eV per atom and volumes by 1.9% on average. Its competing phases and elements may have used any of our builds. Put on one zero, their energies agreed within 0.13 meV per atom in nine of ten, but about one magnetic run in fifty ended in another state."}, "notes": ["A learned potential took the relaxation's first steps, and DFT finished it. No distortion of lower symmetry was looked for, except any that an order of spins or orbitals brings, so the crystal may be unstable against one.", "The hull is built from a list of measured and predicted phases of these elements, in the same method. Most of those were relaxed by a learned potential and then loosely by DFT, which in a few left the potential's cell as it was.", "In our tests the cohesive energies of 22 transition metals missed by 0.4 eV per atom on average, and a compound carries its elements' errors in proportion.", "The states at the Fermi level are averaged over about 0.1 eV.", "A label such as S1 counts that element's sites, in the structure's order.", "Without a U, r²SCAN+rVV10 can turn an insulating sulfide or selenide with moments into a metal, as r²SCAN did GaV₄S₈ in our tests, though most such metals had no gap in HSE06 either.", "r²SCAN+rVV10 can give a metal moments that are too large, or that the real one lacks, and can choose the wrong order."], "caution": "Some of these results are doubtful; see the notes after them.", "values": {"formation_energy_eV_per_atom": -1.305, "energy_above_hull_meV_per_atom": 56, "cohesive_energy_eV_per_atom": 4.9, "band_gap_eV": 0.0, "states_at_fermi_level_per_eV_per_atom": 0.32, "unenhanced_sommerfeld_coefficient_mJ_per_K2_per_mol_of_atoms": 0.75, "density_g_per_cm3": 3.23, "volume_Å3_per_atom": 19.38, "magnetic_order": "antiferromagnetic", "kind_of_order_is_decided_in_this_method": false, "net_moment_μB_per_formula_unit": 0.0, "dimensions_of_bonding": 2, "is_polar": false, "nearest_neighbours_Å": {"Cr–S": 2.39, "Ti–S": 2.41}, "neighbours": {"Cr": "6 S at 2.39 Å [CrS₆ octahedron]", "Ti": "6 S (4 at 2.41 and 2 at 2.42 Å) [TiS₆ octahedron]", "S1": "3 Ti at 2.42 Å", "S2": "1 Cr at 2.39 Å and 2 Ti at 2.41 Å"}, "shortest_distances_of_other_pairs_Å": {"Cr–Ti": 3.37, "Ti–Ti": 3.37}, "lowest_mixture_of_other_formulas": [{"formula": "TiS2", "space_group": "P-3m1", "share_of_atoms": 0.625, "formation_energy_eV_per_atom": -1.515, "structure_is_from": "the Materials Project"}, {"formula": "Cr2S3", "space_group": "R-3", "share_of_atoms": 0.208, "formation_energy_eV_per_atom": -1.059, "structure_is_from": "the Materials Project"}, {"formula": "TiS3", "space_group": "P2_1/m", "share_of_atoms": 0.167, "formation_energy_eV_per_atom": -1.161, "structure_is_from": "the Materials Project"}], "energy_above_that_mixture_meV_per_atom": 56}, "structure": {"cell": {"a": 6.735, "c": 17.757}, "sites": [["Cr", "3a", 0, 0, 0], ["Ti", "9e", 0.5, 0, 0], ["S", "6c", 0, 0, 0.2526], ["S", "18h", 0.165, 0.835, 0.0794]], "relaxed_in": "r²SCAN+rVV10", "before_relaxation": {"source": "a calculated one from the Alexandria database", "space_group": "C2/m", "cell": {"a": 11.639, "b": 6.71, "c": 7.755, "beta": 120.6}, "sites": [["Cr", "2a", 0, 0, 0], ["Ti", "2b", 0, 0.5, 0], ["Ti", "4e", 0.25, 0.25, 0], ["S", "4i", 0.2362, 0, 0.2136], ["S", "4i", 0.2595, 0, 0.7823], ["S", "8j", 0.0095, 0.2457, 0.7864]]}}, "notes_on_the_results": {"notes": ["The crystal's relaxation began in space group C2/m with 12 atoms in the primitive cell, and ended within 0.03 Å of the higher symmetry of space group R-3m.", "Through its 6 S, Cr shares edges with 6 Ti. Through its 6 S, Ti shares edges with 2 Cr and 4 Ti.", "The strongest bonds, judged by their lengths, form layers, and the shortest contact between those is S–S at 3.63 Å.", "The formation energy is relative to antiferromagnetic bcc Cr, ω-Ti (lower in r²SCAN+rVV10 than its usual form) and orthorhombic S₈.", "Another structure of this formula, one from Alexandria in space group C2/m, is level with the crystal, and has nearly the same volume.", "The magnetic order is undecided, since the lowest states are too close to rank with confidence."]}, "run_times": {"relaxation_and_ground_state": ["The learned potential PET-OMat, first guess at the structure, which DFT may not use (12 atoms): 12 s on 4 vCPUs (AMD EPYC).", "r²SCAN+rVV10 single point (12 atoms, 36 k-points, spin-polarised): 12 s on 4 vCPUs (Intel Xeon).", "r²SCAN+rVV10 single point, 14 runs (light settings): from 7 s (12 atoms, 192 k-points) to 49 s (48 atoms, 60 k-points, spin-polarised) on 16 vCPUs (AMD EPYC), summing to 4.1 min.", "r²SCAN+rVV10 relaxation, 5 runs (spin-polarised): from 27 s (12 atoms, 180 k-points, 6 steps) to 64 s (24 atoms, 192 k-points, 5 steps) on 16 vCPUs (AMD EPYC), summing to 3.4 min.", "r²SCAN+rVV10 single point with band energies (24 atoms, 192 k-points, bands at 162 k-points, spin-polarised): 89 s on 16 vCPUs (AMD EPYC).", "Together these used 2.4 vCPU-hours."]}}